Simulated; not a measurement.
{"formula": "Sc2Pd3Al", "space_group": "P-3m1", "property": "relaxed structure and formation energy", "method": {"name": "r²SCAN", "program": "dft", "known_error": "On alloys and other crystals with few anions or none in our tests, it missed measured formation enthalpies by 0.05 eV per atom and volumes by 1.5% on average. Its competing phases and elements may have used any of our builds. Put on one zero, their energies agreed within 0.13 meV per atom in nine of ten, but about one magnetic run in fifty ended in another state."}, "notes": ["A learned potential took the relaxation's first steps, and DFT finished it. No distortion of lower symmetry was looked for, except any that an order of spins or orbitals brings, so the crystal may be unstable against one.", "The hull is built from a list of measured and predicted phases of these elements, in the same method. Most of those were relaxed by a learned potential and then loosely by DFT, which in a few left the potential's cell as it was.", "In our tests the cohesive energies of 22 transition metals missed by 0.4 eV per atom on average, and a compound carries its elements' errors in proportion.", "The states at the Fermi level are averaged over about 0.1 eV.", "A label such as Sc1 counts that element's sites, in the structure's order.", "The formation energy is relative to hcp Sc (ferromagnetic in r²SCAN, unlike the real metal; the moments lower that metal by about 40 meV per Sc atom), fcc Pd (ferromagnetic in r²SCAN, unlike the real metal; the moments lower that metal by about 10 meV per Pd atom) and fcc Al.", "Our list of phases has no other structure of this formula, so none was compared."], "structure": {"cell": {"a": 4.543, "c": 11.145}, "sites": [["Sc", "1a", 0, 0, 0], ["Sc", "1b", 0, 0, 0.5], ["Sc", "2d", "1/3", "2/3", 0.1767], ["Pd", "2c", 0, 0, 0.2563], ["Pd", "2d", "1/3", "2/3", 0.4223], ["Pd", "2d", "1/3", "2/3", 0.9092], ["Al", "2d", "1/3", "2/3", 0.6648]], "relaxed_in": "r²SCAN", "before_relaxation": {"source": "a calculated one from the Alexandria database", "space_group": "P-3m1", "cell": {"a": 4.573, "c": 11.21}, "sites": [["Sc", "1a", 0, 0, 0], ["Sc", "1b", 0, 0, 0.5], ["Sc", "2d", "1/3", "2/3", 0.1762], ["Pd", "2c", 0, 0, 0.2562], ["Pd", "2d", "1/3", "2/3", 0.4225], ["Pd", "2d", "1/3", "2/3", 0.9112], ["Al", "2d", "1/3", "2/3", 0.665]]}}, "values": {"formation_energy_eV_per_atom": -0.932, "energy_above_hull_meV_per_atom": 14, "cohesive_energy_eV_per_atom": 4.92, "band_gap_eV": 0.0, "states_at_fermi_level_per_eV_per_atom": 0.54, "unenhanced_sommerfeld_coefficient_mJ_per_K2_per_mol_of_atoms": 1.28, "density_g_per_cm3": 7.27, "volume_Å3_per_atom": 16.6, "magnetic_order": "none", "dimensions_of_bonding": 3, "is_polar": false, "nearest_neighbours_Å": {"Pd–Al": 2.7, "Sc–Pd": 2.72}, "neighbours": {"Sc1": "8 Pd (6 at 2.81 and 2 at 2.86 Å) and 6 Sc at 3.28 Å", "Sc2": "8 Pd (2 at 2.72 and 6 at 2.76 Å) and 6 Al at 3.20 Å", "Sc3": "8 Pd at 2.74 to 2.98 Å, 3 Al at 3.16 Å and 3 Sc at 3.28 Å", "Pd1": "5 Sc (1 at 2.72, 3 at 2.77 and 1 at 2.86 Å), 3 Al at 2.77 Å and 6 Pd at 3.21 Å", "Pd2": "4 Al (1 at 2.70 and 3 at 2.80 Å), 4 Sc (1 at 2.74 and 3 at 2.76 Å) and 6 Pd (3 at 3.14 and 3 at 3.21 Å)", "Pd3": "1 Al at 2.72 Å, 7 Sc (3 at 2.79, 3 at 2.81 and 1 at 2.98 Å) and 6 Pd (3 at 3.21 and 3 at 3.31 Å)", "Al": "8 Pd at 2.70 to 2.80 Å and 6 Sc (3 at 3.16 and 3 at 3.20 Å)"}, "lowest_mixture_of_other_formulas": [{"formula": "ScPd2Al", "space_group": "Fm-3m", "share_of_atoms": 0.667, "formation_energy_eV_per_atom": -0.965, "structure_is_from": "the Materials Project"}, {"formula": "ScPd", "space_group": "Pm-3m", "share_of_atoms": 0.333, "formation_energy_eV_per_atom": -0.908, "structure_is_from": "the Materials Project"}], "energy_above_that_mixture_meV_per_atom": 14}, "notes_on_the_results": {"notes": ["The relaxed crystal is itself among the listed phases, one from Alexandria.", "No lower state came from starting with parallel or opposed spins."]}, "run_times": {"relaxation_and_ground_state": ["The learned potential PET-MAD, first guess at the structure, which DFT may not use (12 atoms): 16 s on 4 vCPUs (AMD EPYC).", "r²SCAN single point, 10 runs (12 atoms): from 13 s (50 k-points, spin-polarised) to 26 s (605 k-points) on 4 vCPUs (AMD EPYC), summing to 3.1 min.", "r²SCAN single point, 2 runs (24 atoms, 128 k-points, spin-polarised, light settings): 26 to 29 s each on 16 vCPUs (AMD EPYC).", "r²SCAN relaxation (12 atoms, 243 k-points, 5 steps): 9 s on 16 vCPUs (AMD EPYC).", "r²SCAN single point with band energies (12 atoms, 243 k-points, bands at 139 k-points): 11 s on 16 vCPUs (AMD EPYC).", "Together these used 33 vCPU-minutes."]}}